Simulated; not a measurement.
{"formula": "HfZr4Ru", "space_group": "C2/m", "property": "electric field gradients and quadrupole couplings", "method": {"name": "r²SCAN", "program": "dft", "known_error": "In our tests on 74 crystals, 83 quadrupole couplings of various elements lay typically 10% from the measured ones, and within 25% four times in five, though small ones can be far off."}, "notes": ["The gradients are for atoms at rest. Vzz is the tensor's principal value of largest size. A coupling is the size of eQVzz/h, for the isotope's tabulated quadrupole moment Q (Stone, IAEA, INDC(NDS)-0833, 2021). A site's number counts its element's sites in the structure's order.", "Spin–orbit coupling is left out, which can move the gradients at and beside Hf. In our tests it moved some heavy elements' by next to nothing, and Bi's in Bi₂Se₃ by over half."], "caution": "Some of these results are doubtful; see the notes after them.", "structure": {"cell": {"a": 10.378, "b": 4.872, "c": 5.991, "beta": 124.19}, "sites": [["Hf", "2a", 0, 0, 0], ["Zr", "4i", 0.2937, 0, 0.6516], ["Zr", "4i", 0.3515, 0, 0.1905], ["Ru", "2c", 0, 0, 0.5]], "relaxed_in": "r²SCAN", "starting_structure": "a calculated one from the Alexandria database"}, "values": {"sites": {"Hf": {"Vzz_1e21_V_per_m2": -6.96, "asymmetry": 0.8, "Vzz_axis": "at 73° to its shortest bond (to Ru)", "isotope": "177Hf", "quadrupole_coupling_size_MHz": 567, "highest_NQR_line_MHz": 113}, "Zr1": {"Vzz_1e21_V_per_m2": -4.73, "asymmetry": 0.51, "isotope": "91Zr", "quadrupole_coupling_size_MHz": 20.1, "highest_NQR_line_MHz": 5.77}, "Zr2": {"Vzz_1e21_V_per_m2": -6.58, "asymmetry": 0.95, "isotope": "91Zr", "quadrupole_coupling_size_MHz": 28.0, "highest_NQR_line_MHz": 7.47}, "Ru": {"Vzz_1e21_V_per_m2": 6.14, "asymmetry": 0.08, "isotope": "101Ru", "quadrupole_coupling_size_MHz": 68.3, "highest_NQR_line_MHz": 20.4}}}, "ground_state": {"method": "r²SCAN", "program": "dft", "energy_above_hull_meV_per_atom": 77, "magnetic_order": "none"}, "notes_on_the_results": {"notes": ["At Zr1, Zr2 and Ru, a coarser mesh of k-points may change the gradient by up to a quarter, or by 0.04 × 10²¹ V/m² where it is small.", "Where the asymmetry is near 1, Vzz's sign and axis say little."]}, "run_times": {"this_property": ["r²SCAN single point with electric field gradients, 2 runs (6 atoms): 17 s (1,617 k-points) and 28 s (3,200 k-points) on 16 vCPUs (AMD EPYC)."]}}